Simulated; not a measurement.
{"formula": "Pd2Pt3Ag", "space_group": "P4/mmm", "property": "optical response and colour of a metal", "method": {"name": "r²SCAN", "program": "dft", "known_error": "In our tests on 21 metals, its reflectance near 633 nm missed the measured one by 4 percentage points in the median, but by 19 to 28 in copper, TiN and AuAl₂, and in an earlier test by 38 in VN."}, "notes": ["The spectrum is that of independent particles, without local fields or spin–orbit coupling. The free electrons' damping isn't calculated, but taken as 0.1 eV. The transitions between bands are smeared by 0.1 eV, and their lifetimes, which would smooth peaks and dips, are left out.", "A reflectance is a flat surface's at normal incidence, and the colour is that of its mirror reflection in daylight. They and ε are means over polarisations. The film is free-standing and has that mean ε, and the sunlight is AM1.5G. The sphere is far smaller than the wavelength, and a value for a range is a mean over photon energy.", "These are the figures of the magnetic order that is given, and can change much with that order. The plasma energy and colour can be far off if the moments are false.", "The lowest plasmon is taken as the first energy at which ε₁ rises through zero with an ε₂ under 2, or under 5 if that zero is sharp.", "The remaining notes are on the crystal's structure and ground state.", "The magnetic orders were compared without spin–orbit coupling, which is strong on Pt, and can change which is lowest."], "caution": "The crystal's structure or ground state is in some doubt; see the notes after the results.", "values": {"unscreened_plasma_energy_of_free_electrons_eV": 6.1, "least_unscreened_plasma_energy_over_polarisations_eV": 4.86, "polarisation_of_plasmon_and_onset": "across c", "lowest_plasmon_eV": null, "interband_onset_eV": null, "reflectance_percent": {"450 nm": 66, "550 nm": 71, "633 nm": 74, "650 nm": 74}, "permittivity_at_633_nm": {"ε1": -19, "ε2": 22}, "interband_ε2": {"0.5 eV": 133, "0.75 eV": 72, "1 eV": 48, "1.25 eV": 37, "1.5 eV": 30, "2 eV": 20, "3 eV": 11, "5 eV": 4.5}, "plasmonic_quality_−ε1/ε2_at_633_nm": 0.89, "colour_CIELAB": {"L*": 88, "a*": 1, "b*": 4, "C*": 5}, "sunlight_absorbed_by_an_opaque_piece_percent": 24, "daylight_through_a_10_nm_film_percent": 21, "width_of_hyperbolic_range_eV": 0.0, "absorption_of_a_small_sphere_in_water_um2_per_um3": {"400 to 700 nm": 14, "700 to 1350 nm": 2.7}, "mean_interband_ε2_from_800_to_2500_nm": 57}, "structure": {"cell": {"a": 2.768, "c": 12.099}, "sites": [["Pd", "2g", 0, 0, 0.1626], ["Pt", "1c", 0.5, 0.5, 0], ["Pt", "2h", 0.5, 0.5, 0.3249], ["Ag", "1b", 0, 0, 0.5]], "relaxed_in": "r²SCAN", "starting_structure": "a calculated one from the Alexandria database"}, "ground_state": {"method": "r²SCAN", "program": "dft", "energy_above_hull_meV_per_atom": 38, "magnetic_order": "ferromagnetic", "kind_of_order_is_decided_in_this_method": false}, "notes_on_the_results": {"notes": ["The free electrons' plasma energy is 6.10 eV (6.6 across c and 4.9 along c). The plasmon is given for light polarised across c, where the crystal conducts best. That polarisation's ε₁ first rises through zero at 7.24 eV, but with an ε₂ of 3.2 that is too damped to count as a plasmon. With such a loss a zero counts only if its width is under a fifth of its energy, and this one's width is more than that energy. That polarisation has no plasmon up to 24 eV.", "For light polarised across c, the ε₂ of the transitions between bands is already over 1 at 0.3 eV, the lowest energy that is looked at, so no onset is given.", "At 633 nm, depending on the polarisation, it reflects 76% across c and 71% along c, a contrast of 4 points by the unrounded values.", "The absorption of a small sphere of it in water has no strong, clear peak between 0.5 and 5 eV, but rises to 112 μm² per μm³ by 5 eV. The sphere's plasmon needs ε₁ near −3.5 and a small ε₂.", "From 7.10 eV to 7.23 eV, ε₁ is negative for one polarisation and positive for another. But to count as hyperbolic it has to be larger in size than ε₂ in both, and no such range is 0.05 eV wide. Within that stretch it comes nearest at 7.15 eV, where ε is −0.05 + 3.2i across c and 0.05 + 2.9i along c.", "The remaining notes are on the crystal's structure and ground state.", "The magnetic order is undecided, since the lowest states are too close to rank with confidence. DFT often gives a metal weak moments that the real one lacks, so this one's may not be real.", "Spin–orbit coupling takes the ground state's density of states at the Fermi level from 1.13 to 1.39 per eV per atom. So large a change may come from a sharp peak, and is then unreliable.", "Spin–orbit coupling takes the ground state's largest spin moment from 0.42 to 0.21 μB."]}, "run_times": {"this_property": ["r²SCAN single point with independent-particle optics (6 atoms, 900 k-points, 450-point k-mesh for the optics, 112 bands, k·p interpolation between the k-points, spin-polarised): 2.4 min on 4 vCPUs (AMD EPYC)."]}}